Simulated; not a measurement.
{"formula": "YCo4B4", "space_group": "P4_2/n", "property": "orbital make-up of the electronic states", "method": {"name": "r²SCAN, with Löwdin's projections of the states", "program": "our DFT code", "known_error": "In our tests on 61 crystals, our DFT code and VASP agreed within 0.05 eV on a centre and 1 point on a share nine times in ten, but another choice of orbitals often changes a share by 10 to 60% of itself, and typically moves a centre by 0.1 eV, or by 0.3 for an early metal's d and 0.7 for a metal's p."}, "notes": ["Our DFT code projects the states on free atoms' orbitals, made orthogonal by Löwdin's method, and our own script averages over energy, so counts and shares are approximate.", "A shell's centre is the mean energy of the middle 80% of its filled states, over all its element's atoms, and its marks are the means around their 10% and 90% points. Its count includes its share of the bonds, so a formally empty shell has one too.", "Energies are from the Fermi level, and states are counted down to −12 eV, or −17 for Y 4d and B 2p. A shell may have gaps between its marks, so its centre is a mean and needn't be a level. Weight in a distant band can pull a mark far out, and the centre too.", "Densities of states are of both spins, and are converged to about 5%, except beside narrow peaks and in dips. Those at the Fermi level are averaged over about 0.1 eV, so beside a steep edge they take in its tail.", "The rest of the states lies in shells that aren't named, such as most elements' outer s, or in no orbital, as between the atoms. Most metals' empty p shells aren't projected on, so their neighbours' counts and shares take in part of that weight.", "The d shell of Y is wide enough to take in part of the neighbours' states, so its weight in the filled states and at the Fermi level can be too high."], "caution": "The crystal's structure or ground state is in some doubt; see the notes after the results.", "values": {"filled_shells": {"Y 4d": {"electrons_per_atom": 2.0, "centre_eV": -3.77, "lower_mark_eV": -9.2, "upper_mark_eV": -0.9}, "Co 3d": {"electrons_per_atom": 7.8, "centre_eV": -2.48, "lower_mark_eV": -5.0, "upper_mark_eV": -0.8}, "B 2p": {"electrons_per_atom": 2.6, "centre_eV": -4.61, "lower_mark_eV": -8.2, "upper_mark_eV": -2.2}}, "states_at_the_fermi_level_per_eV_per_atom": 0.29, "mean_states_per_eV_per_atom_in_ranges_from_the_fermi_level": {"−1.5 to 0 eV": 0.76, "−0.3 to 0 eV": 0.44, "0 to 0.3 eV": 0.34, "0 to 1.5 eV": 0.5}, "shares_at_the_fermi_level_percent": {"Co 3d": 74, "B 2p": 13, "Y 4d": 8, "the rest": 5}, "states_at_the_fermi_level_per_eV_per_atom_of_its_element": {"Y 4d": 0.22, "Co 3d": 0.48, "B 2p": 0.082}}, "structure": {"origin_choice": 2, "cell": {"a": 6.905, "c": 3.779}, "sites": [["Y", "2a", 0.25, 0.25, 0.25], ["Co", "8g", 0.1086, 0.6321, 0.1416], ["B", "8g", 0.0486, 0.9123, 0.1453]], "relaxed_in": "r²SCAN", "starting_structure": "a calculated one from the Open Quantum Materials Database"}, "ground_state": {"method": "r²SCAN", "program": "our DFT code", "energy_above_hull_meV_per_atom": 0, "magnetic_order": "antiferromagnetic", "kind_of_order_is_decided_in_this_method": false}, "notes_on_the_results": {"notes": ["Within 1.5 eV of the Fermi level the density of states, per eV and atom and averaged over about 0.1 eV, is highest (1.22) at −1.00 eV. It stays above half of that from −2.43 to −0.78 eV, which reaches beyond those 1.5 eV. Within 1.5 eV of the Fermi level it is lowest (0.25) at −0.65 eV.", "The remaining notes are on the crystal's structure and ground state.", "Learned potentials relaxed some other structures of this formula and put them higher, and DFT didn't calculate them, so one may still be lower.", "The magnetic order is undecided, since the lowest states are too close to rank with confidence. DFT often gives a metal weak moments that the real one lacks, so this one's may not be real."]}, "run_times": {"this_property": ["Our DFT code, r²SCAN single point with density of states (18 atoms, 225 k-points, 1,700-point k-mesh for the density of states, spin-polarised): 5.9 min on 16 vCPUs (AMD EPYC)."]}}